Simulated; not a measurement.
{"formula": "Bi2MnTe4", "space_group": "R-3m", "property": "surface energy and band edges", "of": {"face": "(0 0 0 1)", "termination": "Te, with Bi at 1.73 Å beneath it as cut"}, "method": {"name": "r²SCAN+rVV10 on a slab, with HSE06 for the band edges that are marked so", "program": "dft", "known_error": "Magnets with a gap are untested, and on ten faces of other crystals ionisation energies were on average 0.8 eV too low in r²SCAN and 0.4 eV off in HSE06, and up to 1.7 and 1.1 too low."}, "notes": ["The slab was started in the crystal's magnetic order, and no other was tried at the face.", "Layers, chains or molecules can stay where the learned potential left them, with forces under the limit, so the outer atoms' moves are unsure.", "The moments are sizes, for each element's outermost atoms, however deep those lie. Each is within a sphere whose radius is about 0.4 of its atom's shortest bond, so a change in that bond at the face changes the value by that alone.", "The cut breaks no bond between nearest neighbours.", "The slab's atoms weren't shaken in DFT, so any distortion that orders the orbitals at the face may have been missed. In our tests with a U on six faces whose ions have a choice of orbitals, shaking lowered two surface energies, by 12 and 23%.", "The slab is bare and stoichiometric. A learned potential (PET-OMat) chose its cut and starting positions, from which r²SCAN+rVV10 relaxed it, with its middle held. A reconstruction may have been missed.", "The remaining notes are on the crystal's structure and ground state.", "Without spin–orbit coupling, the gap in r²SCAN+rVV10 of a compound of Pb, Bi or Po can be far wider than the real one, as it is in PbTe and Bi₂Te₃.", "With spin–orbit coupling a gap in r²SCAN+rVV10 is usually too narrow, so it needn't be nearer the real one than the gap without.", "r²SCAN+rVV10 can choose the wrong magnetic order, or give one to a crystal that really has none."], "caution": "Some of these results are doubtful; see the notes after them.", "values": {"surface_energy_J_per_m2": 0.15, "cleavage_energy_meV_per_A2": 19.3, "ionisation_energy_eV": 4.94, "electron_affinity_eV": 4.03, "ionisation_energy_hse06_eV": 5.03, "electron_affinity_hse06_eV": 3.9, "gap_at_face_eV": 0.91, "tensile_surface_stress_averaged_over_directions_N_per_m": 0.1, "outer_atoms_move_out_from_slab_middle_A": {"Te": -0.02}, "moment_within_spheres_of_topmost_atoms_μB": {"Mn": 4.47}, "their_moment_within_spheres_in_the_crystal_μB": {"Mn": 4.47}}, "structure": {"cell": {"a": 4.314, "c": 41.632}, "sites": [["Bi", "6c", 0, 0, 0.4218], ["Mn", "3a", 0, 0, 0], ["Te", "6c", 0, 0, 0.1301], ["Te", "6c", 0, 0, 0.2962]], "relaxed_in": "r²SCAN+rVV10", "starting_structure": "a measured one from the Crystallography Open Database", "slab": {"atoms": 28, "thickness_A": 55.5, "surface_cell": {"a": 4.31, "b": 4.31, "gamma": 120.0}}}, "ground_state": {"method": "r²SCAN+rVV10", "program": "dft", "energy_above_hull_meV_per_atom": 12, "magnetic_order": "antiferromagnetic"}, "notes_on_the_results": {"notes": ["The values leave out spin–orbit coupling, which takes the crystal's gap from 0.91 to 0.00 eV, and can move both band edges. If it inverts the bands, the real face may have states that cross the gap."]}, "run_times": {"this_property": ["The learned potential PET-OMat, first guess at the structure, which DFT may not use (14 atoms): 8 s on 4 vCPUs (Intel Xeon).", "The learned potential PET-OMat, screening and relaxations of candidate slabs, 2 runs: 3.1 min (at most 128 atoms, 1 face) and 5.3 min (at most 96 atoms, 14 faces) on 16 vCPUs (AMD EPYC).", "r²SCAN+rVV10 relaxation in a fixed cell, 2 runs (36 k-points, spin-polarised, cell with vacuum): 18 s (14 atoms, 5 steps) and 41 s (28 atoms, 2 steps) on 16 vCPUs (AMD EPYC).", "r²SCAN+rVV10 single point, 3 runs (spin-polarised): from 11 s (14 atoms, 98 k-points) to 45 s (28 atoms, 49 k-points, cell with vacuum) on 16 vCPUs (AMD EPYC), summing to 74 s.", "r²SCAN+rVV10 single point (14 atoms, 16 k-points, spin-polarised, cell with vacuum): 37 s on 4 vCPUs (Intel Xeon).", "r²SCAN+rVV10 single point with band energies (28 atoms, 49 k-points, bands at 16 k-points, spin-polarised, cell with vacuum): 70 s on 16 vCPUs (AMD EPYC).", "r²SCAN+rVV10 single point with band energies, 2 runs (14 atoms, bands at 1 k-point, spin-polarised): 23 s (25 k-points) and 28 s (49 k-points) on 4 vCPUs (Intel Xeon).", "HSE06 single point with band energies (14 atoms, 25 k-points, bands at 6 k-points, spin-polarised): 74 s on 16 vCPUs (AMD EPYC).", "PBEsol+U single point (14 atoms, 16 k-points, spin-polarised): 5 s on 4 vCPUs (AMD EPYC 9R45).", "HSE06 single point, 2 runs (14 atoms, spin-polarised): 80 s (25 k-points) and 11 min (16 k-points, cell with vacuum) on 16 vCPUs (AMD EPYC).", "Together these used 6.9 vCPU-hours."]}}